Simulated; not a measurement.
{"formula": "ScPdSn", "space_group": "P-62m", "property": "plasma frequency and Fermi velocity", "method": {"name": "r²SCAN", "program": "The DFT code and BoltzTraP2 26.3.1", "known_error": "In our tests on 28 metals, its plasma frequencies missed the measured ones by 13% in the median and were mostly too high, most of all in the magnets Fe and FeSn, at 1.7 and 2.6 times the measured."}, "notes": ["BoltzTraP2 interpolated the bands from 120 irreducible k-points. The sums over the Fermi surface are at 300 K, without spin–orbit coupling. The plasma frequency is Drude's, unscreened. All electrons are taken to have one mean free path λ, which isn't calculated. Correlations that make electrons heavier are left out."], "caution": "Some of these results are doubtful; see the notes after them.", "structure": {"cell": {"a": 7.508, "c": 3.583}, "sites": [["Sc", "3f", 0.392, 0, 0], ["Pd", "1a", 0, 0, 0], ["Pd", "2d", "1/3", "2/3", 0.5], ["Sn", "3g", 0.7252, 0, 0.5]], "relaxed_in": "r²SCAN", "starting_structure": "a calculated one from the Alexandria database"}, "values": {"plasma_frequency_eV": 2.92, "rms_fermi_velocity_1e5_m_per_s": 4.77, "resistivity_times_mean_free_path_1e-16_ohm_m2": 28.3, "lowest_plasma_frequency_eV": 1.27, "highest_plasma_frequency_eV": 4.73, "resistivity_times_mean_free_path_along_best_axis_1e-16_ohm_m2": 11.3, "resistivity_times_mean_free_path_along_worst_axis_1e-16_ohm_m2": 114}, "ground_state": {"method": "r²SCAN", "program": "dft", "energy_above_hull_meV_per_atom": 0, "magnetic_order": "none"}, "notes_on_the_results": {"notes": ["The plasma frequency is 1.27 eV in the ab plane and 4.73 along c, with a root mean square of 2.92. On their own k-mesh, these sums have 0.28 states per eV and atom at the Fermi level.", "The resistivity times λ is 114 × 10⁻¹⁶ Ω m² in the ab plane and 11.3 along c, with a harmonic mean of 28.3.", "Its free electrons move almost only along one direction. Such a metal often opens a gap by a Peierls distortion, which needs a larger cell or less symmetry than the relaxation allows."]}, "run_times": {"this_property": ["r²SCAN single point with band energies, 2 runs (9 atoms, 297 k-points): 20 s (bands at 49 k-points) and 32 s (bands at 120 k-points) on 4 vCPUs (AMD EPYC).", "r²SCAN single point with band energies (9 atoms, 297 k-points, bands at 320 k-points): 27 s on 16 vCPUs (AMD EPYC).", "BoltzTraP2, band interpolation and Boltzmann transport, 2 runs (9 atoms, 7 bands): 3 s (49 irreducible k-points) and 5 s (120 irreducible k-points) on 4 vCPUs (AMD EPYC).", "Together these used 11 vCPU-minutes."]}}